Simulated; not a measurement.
{"formula": "LaPdAl4", "space_group": "Pmma", "property": "optical response and colour of a metal", "method": {"name": "r²SCAN", "program": "dft", "known_error": "In our tests on 21 metals, its reflectance near 633 nm missed the measured one by 4 percentage points in the median, but by 19 to 28 in copper, TiN and AuAl₂, and in an earlier test by 38 in VN."}, "notes": ["The spectrum is that of independent particles, without local fields or spin–orbit coupling. The free electrons' damping isn't calculated, but taken as 0.1 eV. The transitions between bands are smeared by 0.1 eV, and their lifetimes, which would smooth peaks and dips, are left out.", "A reflectance is a flat surface's at normal incidence, and the colour is that of its mirror reflection in daylight. They and ε are means over polarisations. The film is free-standing and has that mean ε, and the sunlight is AM1.5G. The sphere is far smaller than the wavelength, and a value for a range is a mean over photon energy.", "r²SCAN misplaces the f levels of La, so the transitions from or to them are unreliable.", "The lowest plasmon is taken as the first energy at which ε₁ rises through zero with an ε₂ under 2, or under 5 if that zero is sharp. The strongest peak of energy loss can lie far higher. Over 8 eV ε₁ often grazes zero, so the plasmon can be many eV wide, and another zero could have counted. Its energy hasn't been tested against measurement."], "caution": "The crystal's structure or ground state is in some doubt; see the notes after the results.", "structure": {"cell": {"a": 7.863, "b": 4.173, "c": 7.107}, "sites": [["La", "2e", 0.25, 0, 0.3634], ["Pd", "2e", 0.25, 0, 0.8069], ["Al", "2a", 0, 0, 0], ["Al", "2f", 0.25, 0.5, 0.0406], ["Al", "4j", 0.0699, 0.5, 0.6872]], "relaxed_in": "r²SCAN", "starting_structure": "a calculated one from the Alexandria database"}, "values": {"unscreened_plasma_energy_of_free_electrons_eV": 3.01, "least_unscreened_plasma_energy_over_polarisations_eV": 2.59, "polarisation_of_plasmon_and_onset": "along b", "lowest_plasmon_eV": 14.28, "interband_onset_eV": null, "reflectance_percent": {"450 nm": 61, "550 nm": 60, "633 nm": 58, "650 nm": 58}, "permittivity_at_633_nm": {"ε1": 2.4, "ε2": 29}, "interband_ε2": {"0.5 eV": 47, "0.75 eV": 32, "1 eV": 36, "1.25 eV": 35, "1.5 eV": 33, "2 eV": 29, "3 eV": 18, "5 eV": 7.5}, "colour_CIELAB": {"L*": 82, "a*": -1, "b*": -1, "C*": 1}, "sunlight_absorbed_by_an_opaque_piece_percent": 40, "daylight_through_a_10_nm_film_percent": 15, "width_of_hyperbolic_range_eV": 0.0, "absorption_of_a_small_sphere_in_water_um2_per_um3": {"400 to 700 nm": 11, "700 to 1350 nm": 3.8}, "mean_interband_ε2_from_800_to_2500_nm": 35}, "ground_state": {"method": "r²SCAN", "program": "dft", "energy_above_hull_meV_per_atom": 106, "magnetic_order": "none"}, "notes_on_the_results": {"notes": ["The free electrons' plasma energy is 3.01 eV (3.2 along a, 3.2 along b and 2.6 along c). The plasmon is given for light polarised along b, where the crystal conducts best. That polarisation's ε₁ first rises through zero at 0.74 eV, but with an ε₂ of 33 that is too damped to count as a plasmon. The lowest zero that is sharp, or has little loss, is the plasmon at 14.28 eV.", "For light polarised along b, the ε₂ of the transitions between bands is already over 1 at 0.3 eV, the lowest energy that is looked at, so no onset is given. A clear window, in which it stays under 1 just above the plasmon, is looked for only where the plasmon lies under 5 eV.", "At 633 nm, by axis, ε is −0.27 + 30i along a, 5.5 + 24i along b and 1.9 + 34i along c. Depending on the polarisation, it reflects 60% along a, 53% along b and 61% along c, a contrast of 8 points.", "The absorption of a small sphere of it in water has no strong, clear peak between 0.5 and 5 eV, but rises to 72 μm² per μm³ by 5 eV. The sphere's plasmon needs ε₁ near −3.5 and a small ε₂.", "From 1.94 eV to 2.37 eV, ε₁ is negative for one polarisation and positive for another, and that is the widest of several such stretches. But to count as hyperbolic it has to be larger in size than ε₂ in both, and no such range is 0.05 eV wide. Within that stretch it comes nearest at 2.24 eV, where ε is −2.9 + 26i along a, 4.0 + 27i along b and −4.5 + 30i along c.", "The remaining notes are on the crystal's structure and ground state.", "Another structure of this formula, one built by analogy with a form of CePdAl₄, in space group Cmcm, lies 67 meV per atom below the crystal."]}, "run_times": {"this_property": ["r²SCAN single point with independent-particle optics (12 atoms, 270 k-points, 135-point k-mesh for the optics, 146 bands, k·p interpolation between the k-points): 2.3 min on 4 vCPUs (Intel Xeon)."]}}